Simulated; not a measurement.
{"material": "amorphous Al₇₂Si₁₂Hf₉Ta₇ oxide", "family": "amorphous high-κ oxides", "design": {"base": "Al", "second": "Hf", "second_percent": 9, "third": "Si", "third_percent": 12, "fourth": "Ta", "fourth_percent": 7, "nitrogen": 0}, "nominal_atomic_percent": {"Al": 26.92, "Hf": 3.36, "O": 62.62, "Si": 4.49, "Ta": 2.62}, "method": "One cell of this glass, which learned potentials quenched from the melt and DFT then relaxed. One cell's values scatter about the glass's. Springs kept the hot anions from pairing. So fast a quench leaves more disorder than a real glass has, and the composition may really crystallise or unmix. VASP then calculated the cells in r²SCAN+rVV10 at one k-point, without spin. A cell counts as relaxed if no force is over 0.15 eV/Å. A learned potential proposes how the ions follow a strain or a field, and directions in which it slides are pinned. That can leave one cell's modulus a fifth too high. The moduli are Voigt's averages, an upper bound. Neighbours are counted within 1.32 times the cation's usual distance to its three nearest anions, and their means are over the cations. The mean bond length averages each kind of bond's median. The formation energy is from the elements' crystals and molecules, whose runs had their own cutoff and k-meshes, with no correction. The electrons' responses are plain r²SCAN's. The spectrum is of independent electrons on a finer mesh, with the empty bands raised by HSE06's shift. Tauc's line is fitted where α is 30,000 to 200,000 per cm, and no gap is given where it ends well below the cells' lowest transitions. The index is at 633 nm, from ε∞ in a finite field, with that spectrum's dispersion.", "check_against_measurements": {"summary": "Against measurements on dense films and bulk glasses of oxides and oxynitrides, this method's mean error, and its root-mean-square error in a change, were: density 1% low and 5% (45 cases); Young's modulus 18% low and 21% (29 cases); index 1% high and 3% (34 cases); dielectric constant κ 3% low and 37% (76 cases); Tauc gap 13% low and 23% (31 cases, and 1 with no value). Over amorphous materials of all sorts, they were 1% high and 2% for 50 bond lengths, and 1% high and 13% for 53 coordination numbers. No formation energy or thermal conductivity was compared.", "properties": {"density": {"bar": "met", "least_change_taken_as_resolved": "12%"}, "Young's modulus": {"bar": "missed, with an error in a change of 21% (23% among films), against a bar of 11% and 64% for predicting no change", "least_change_taken_as_resolved": "26%"}, "refractive index": {"bar": "missed, with an error in a change of 4.1% among films, against a bar of 3.5% and 19% for predicting no change", "least_change_taken_as_resolved": "7%"}, "dielectric constant κ": {"bar": "missed, with an error in a change of 37% (45% among films), against a bar of 15% and 90% for predicting no change", "least_change_taken_as_resolved": "57%"}, "Tauc gap": {"bar": "missed, with an error in a change of 23%, against a bar of 9% and 39% for predicting no change", "least_change_taken_as_resolved": "26%"}, "mean bond length": {"bar": "missed, with an error in a change of 2.7% among films, against a bar of 2% and 22% for predicting no change", "least_change_taken_as_resolved": "4%"}, "mean coordination number": {"bar": "missed, with an error in a change of 13% (15% among films), against a bar of 10% and 69% for predicting no change", "least_change_taken_as_resolved": "17%"}}}, "atoms_in_the_cell": {"Al": 26, "Hf": 4, "O": 62, "Si": 5, "Ta": 2}, "density_g_per_cm3": 4.333, "youngs_modulus_gpa": 136.092, "mean_coordination": 4.865, "mean_bond_length_angstrom": 1.855, "formation_energy_ev_per_atom": -3.223, "static_dielectric_constant": 9.87, "refractive_index": 1.743, "tauc_gap_ev": 5.457, "bulk_modulus_gpa": 99.818, "shear_modulus_gpa": 53.463, "electronic_dielectric_constant": 2.983, "hse06_gap_between_levels_at_gamma_ev": 5.644, "failures": [], "structure_from_the_learned_potential": {"cubic_cell_side_angstrom": 10.36, "positions_angstrom": {"Al": [[7.115, 7.014, 4.833], [7.666, 9.868, 9.913], [3.952, 3.176, 7.632], [4.539, 6.718, 8.343], [5.862, 6.046, 1.074], [7.93, 0.806, 7.572], [2.459, 5.986, 6.853], [1.486, 8.154, 4.68], [3.904, 4.594, 10.174], [0.615, 3.411, 6.672], [1.344, 4.271, 1.287], [9.695, 0.066, 2.372], [4.875, 1.799, 5.201], [9.072, 5.582, 0.903], [3.506, 3.107, 2.596], [2.41, 7.011, 10.205], [6.954, 3.48, 0.951], [0.441, 7.218, 2.249], [1.091, 4.887, 4.217], [8.184, 3.565, 8.298], [9.303, 8.635, 6.318], [1.494, 8.361, 7.972], [0.415, 4.668, 9.103], [9.921, 0.532, 5.118], [6.799, 3.784, 5.986], [9.801, 2.006, 9.945]], "Hf": [[4.129, 8.678, 5.869], [4.494, 5.57, 4.61], [1.568, 10.233, 0.498], [4.821, 0.067, 8.588]], "O": [[6.058, 0.249, 3.065], [4.725, 0.304, 6.198], [2.973, 3.628, 0.895], [7.976, 3.054, 9.943], [6.298, 6.514, 8.653], [8.265, 9.644, 1.426], [0.019, 9.114, 5.032], [1.048, 1.174, 9.221], [4.2, 6.469, 10.284], [4.987, 3.326, 6.214], [4.603, 1.984, 8.644], [2.619, 6.984, 8.427], [3.379, 1.777, 4.177], [2.299, 2.533, 7.268], [0.711, 0.975, 3.797], [6.576, 5.298, 4.957], [0.559, 9.087, 2.2], [4.254, 6.366, 6.572], [1.858, 3.867, 2.969], [3.535, 10.268, 10.25], [3.87, 4.701, 8.434], [2.079, 7.749, 6.287], [8.653, 0.696, 3.74], [4.554, 8.515, 7.847], [8.139, 8.273, 9.285], [0.686, 6.726, 3.959], [9.22, 7.306, 1.324], [0.374, 1.412, 6.502], [4.748, 6.266, 2.518], [2.268, 7.159, 1.673], [2.598, 9.651, 4.57], [1.613, 5.45, 10.189], [7.462, 2.348, 2.144], [2.652, 0.547, 2.14], [8.786, 0.72, 9.161], [1.411, 8.512, 9.856], [8.658, 10.274, 6.294], [1.126, 4.973, 7.499], [9.203, 5.616, 9.424], [6.59, 2.199, 4.692], [7.935, 7.783, 3.496], [7.709, 4.869, 7.265], [0.115, 5.397, 1.944], [5.574, 7.811, 4.895], [8.001, 7.44, 6.331], [4.61, 3.942, 3.615], [7.505, 5.127, 1.456], [3.194, 7.343, 4.098], [6.727, 10.134, 8.219], [10.286, 1.022, 1.044], [4.704, 2.054, 1.727], [4.234, 8.853, 2.154], [10.165, 7.93, 7.637], [6.031, 0.031, 0.135], [6.601, 7.631, 1.12], [5.521, 4.371, 0.416], [0.176, 3.524, 0.184], [7.515, 2.434, 7.106], [2.538, 5.068, 5.298], [2.214, 10.021, 7.555], [10.356, 3.929, 5.163], [9.927, 3.233, 8.192]], "Si": [[1.518, 1.107, 7.656], [7.179, 1.393, 3.38], [3.64, 7.456, 2.543], [7.897, 8.098, 1.916], [2.286, 0.639, 3.733]], "Ta": [[4.779, 0.244, 1.536], [8.056, 6.779, 8.237]]}}, "structure_relaxed_by_dft": {"cubic_cell_side_angstrom": 10.37, "positions_angstrom": {"Al": [[7.12, 7.026, 4.847], [7.67, 9.875, 9.92], [3.957, 3.175, 7.641], [4.547, 6.726, 8.352], [5.859, 6.063, 1.066], [7.929, 0.801, 7.578], [2.465, 5.989, 6.864], [1.486, 8.153, 4.69], [3.913, 4.59, 10.18], [0.621, 3.414, 6.677], [1.346, 4.274, 1.283], [9.71, 0.076, 2.379], [4.869, 1.808, 5.203], [9.076, 5.612, 0.901], [3.497, 3.116, 2.604], [2.419, 7.011, 10.214], [6.973, 3.499, 0.95], [0.44, 7.233, 2.245], [1.095, 4.895, 4.228], [8.196, 3.558, 8.3], [9.315, 8.644, 6.333], [1.51, 8.366, 7.983], [0.423, 4.665, 9.114], [9.926, 0.527, 5.122], [6.799, 3.782, 5.99], [9.817, 1.999, 9.952]], "Hf": [[4.126, 8.686, 5.874], [4.498, 5.581, 4.619], [1.57, 10.233, 0.498], [4.822, 0.058, 8.6]], "O": [[6.071, 0.248, 3.058], [4.715, 0.308, 6.198], [2.981, 3.64, 0.903], [8.0, 3.067, 9.955], [6.303, 6.522, 8.681], [8.272, 9.665, 1.43], [0.021, 9.116, 5.042], [1.049, 1.162, 9.225], [4.212, 6.473, 10.294], [4.992, 3.329, 6.225], [4.598, 1.978, 8.657], [2.634, 6.987, 8.435], [3.367, 1.777, 4.185], [2.302, 2.536, 7.278], [0.699, 0.96, 3.79], [6.581, 5.307, 4.971], [0.56, 9.096, 2.195], [4.262, 6.373, 6.58], [1.846, 3.876, 2.972], [3.539, 10.269, 10.262], [3.881, 4.704, 8.439], [2.084, 7.752, 6.297], [8.659, 0.703, 3.745], [4.551, 8.522, 7.857], [8.15, 8.28, 9.294], [0.695, 6.725, 3.955], [9.221, 7.328, 1.333], [0.382, 1.408, 6.5], [4.756, 6.274, 2.521], [2.277, 7.168, 1.674], [2.591, 9.653, 4.575], [1.629, 5.449, 10.192], [7.466, 2.366, 2.148], [2.643, 0.549, 2.139], [8.791, 0.725, 9.165], [1.425, 8.51, 9.864], [8.667, 10.282, 6.301], [1.135, 4.977, 7.511], [9.227, 5.628, 9.442], [6.586, 2.206, 4.693], [7.939, 7.794, 3.506], [7.709, 4.874, 7.282], [0.12, 5.418, 1.915], [5.579, 7.815, 4.903], [8.018, 7.441, 6.342], [4.6, 3.944, 3.632], [7.511, 5.152, 1.45], [3.196, 7.35, 4.113], [6.731, 10.133, 8.222], [10.299, 1.02, 1.04], [4.687, 2.053, 1.742], [4.234, 8.873, 2.175], [10.185, 7.948, 7.649], [6.038, 0.032, 0.128], [6.599, 7.651, 1.119], [5.528, 4.376, 0.42], [0.201, 3.51, 0.169], [7.523, 2.432, 7.108], [2.542, 5.075, 5.305], [2.23, 10.026, 7.559], [10.367, 3.94, 5.172], [9.939, 3.236, 8.192]], "Si": [[1.525, 1.103, 7.658], [7.185, 1.402, 3.382], [3.647, 7.469, 2.555], [7.894, 8.121, 1.924], [2.28, 0.634, 3.734]], "Ta": [[4.782, 0.245, 1.534], [8.065, 6.778, 8.245]]}}, "run_times": ["melt and quench on the learned potential PET-MAD-S 1.6 (with VASP's single points, to correct its pressure), 6 runs (99 to 102 atoms): 3,896 to 8,269 s each on 4 vCPUs (AMD EPYC, Intel Xeon).", "r²SCAN+rVV10 relaxation in VASP, 6 runs (99 to 102 atoms): 234 to 422 s each on 16 vCPUs (AMD EPYC, Intel Xeon).", "r²SCAN response to a field in VASP, 4 runs (99 to 102 atoms): 842 to 1,731 s each on 16 vCPUs (AMD EPYC, Intel Xeon).", "r²SCAN+rVV10 force constants in VASP, 4 runs (99 to 102 atoms): 622 to 831 s each on 16 vCPUs (AMD EPYC).", "r²SCAN+rVV10 elastic constants in VASP, 6 runs (99 to 102 atoms): 677 to 1,389 s each on 16 vCPUs (AMD EPYC, Intel Xeon).", "HSE06 levels in VASP, 4 runs (99 to 102 atoms): 103 to 144 s each on 16 vCPUs (AMD EPYC, Intel Xeon).", "r²SCAN optical spectrum in VASP, 4 runs (99 to 102 atoms): 473 to 544 s each on 16 vCPUs (AMD EPYC)."]}